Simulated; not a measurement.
{"formula": "BaBr2·2H2O", "space_group": "C2/c", "property": "effective masses", "method": {"name": "r²SCAN without spin–orbit coupling or phonons, as the bare bands' conductivity masses, averaged over each edge's carriers at 300 K", "program": "The DFT code and BoltzTraP2 26.3.1", "known_error": "In our tests against HSE06 with spin–orbit coupling, r²SCAN's mean masses were 8% off for the electrons of 12 semiconductors and 13% off for the holes of nine, which were mostly too light."}, "notes": ["A carrier's mass is the harmonic mean over directions.", "The distance to the next band is the least at one k-point, among the states within 0.1 eV of the edge.", "The remaining notes are on the crystal's structure and ground state.", "The gap in r²SCAN is typically 20 to 30% too narrow, by our tests."], "structure": {"cell": {"a": 10.496, "b": 7.165, "c": 8.381, "beta": 113.53}, "sites": [["Ba", "4e", 0, 0.1023, 0.25], ["O", "8f", 0.0073, 0.2387, 0.9408], ["H", "8f", 0.073, 0.3136, 0.6306], ["H", "8f", 0.0869, 0.3154, 0.95], ["Br", "8f", 0.2172, 0.4758, 0.3519]], "relaxed_in": "r²SCAN", "starting_structure": "a calculated one from the Materials Project"}, "values": {"electron_mass_mₑ": 0.36, "electron_masses_by_direction_mₑ": {"at 2° from c": 0.34, "along b": 0.35, "at 2° from the normal to the bc plane": 0.39}, "electron_density_of_states_mass_mₑ": 0.35, "effective_density_of_conduction_states_at_300_K_per_cm3": 5.3e+18, "conduction_bottom_at": "Γ", "distance_to_the_next_conduction_band_eV": 1.18, "hole_mass_mₑ": 2.9, "hole_masses_by_direction_mₑ": {"along c": 2.0, "along b": 2.4, "normal to the bc plane": 8.0}, "hole_density_of_states_mass_mₑ": 4.1, "effective_density_of_valence_states_at_300_K_per_cm3": 2.1e+20, "valence_top_at": "Γ", "distance_to_the_next_valence_band_eV": 0.0}, "ground_state": {"method": "r²SCAN", "program": "dft", "energy_above_hull_meV_per_atom": 0, "magnetic_order": "none"}, "run_times": {"this_property": ["r²SCAN single point with band energies, 6 runs (18 atoms, 45 k-points): from 7 s (bands at 52 k-points) to 20 s (bands at 320 k-points) on 16 vCPUs (AMD EPYC), summing to 72 s.", "BoltzTraP2, band interpolation and Boltzmann transport (18 atoms, 6 bands, 627 irreducible k-points): 28 s on 4 vCPUs (AMD EPYC).", "Together these used 21 vCPU-minutes."]}}